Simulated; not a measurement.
{"compound": "Mn(C3HF4)(CO)5", "formula": "C8HF4MnO5", "g_per_mol": 308.0, "ligands_with_charges_guessed_from_their_bond_lengths": {"C3HF4": "FC(F)=[C-]C(F)F, bound by 1 C", "CO": "[C-]#[O+], bound by 1 C"}, "crystal": "The start is a measured structure (at 173 K, Kühnel and Lentz, 2009, doi:10.1039/b903300a; COD 7001461). As it's used here, it's in P2_1/c and is made of molecules, with 4 C8HF4MnO5 in a primitive cell.", "method": "Plane-wave PAW DFT in VASP 6.6.1, at 520 eV, without spin–orbit coupling. rev-vdW-DF2 relaxed the crystal, with its cell and in its starting symmetry unless a mode at Γ proved clearly unstable, and the free molecule. r²SCAN-D4, r²SCAN+rVV10 and, in all but the dearest crystals, PBE0-D4 are single points on those structures. The compound is taken to stay this crystal and to evaporate whole: melting, other crystal forms, the loss of a ligand and decomposition weren't calculated, so a value doesn't show that it can be sublimed. Each molecule is in a cube that keeps it over 9 Å from its images, with a dipole correction. The crystal's k-mesh is 2×2×2 for its energies, in a primitive cell of 7.7×11.3×12.9 Å. PBE0's exact exchange is cut off at 7 Å in both phases. No larger or smaller molecule was tried in the vapour. Every method shares rev-vdW-DF2's harmonic vibrations. The crystal has no thermal expansion or disorder, which overstates the entropy of sublimation and the pressure. The gas is ideal, with one conformer and any mirror image. Above its melting point the real pressure is the liquid's, which is lower. The vibrations come from finite differences, of 0.007 Å in the gas and 0.007 Å in the crystal, in a cell of 152 atoms at one k-point, with Phonopy and no dipole–dipole correction. Imaginary modes count as real, and none as under 8 cm⁻¹. By our own approximation, each group that can turn has a weak further spring, so that its entropy tends to a free rotor's and doesn't grow without limit.", "known_errors": ["In a check against measurements, rev-vdW-DF2 met our marks for enthalpies and temperatures, but missed our mark for changes between like compounds. They're mostly halides, carbonyls, cyclopentadienyls and β-diketonates, with no amide or alkoxide. Some vibrations, single points and gases' shapes were redone after its first scores.", "On 69 measured crystals the enthalpy's mean error was 13% in rev-vdW-DF2, 13% in r²SCAN-D4, 19% in r²SCAN+rVV10 and 11% in PBE0-D4, with biases of +8%, +3%, +17% and +3%. Part of that is the measurements', as two of one compound differ by 13% on average, in the 39 that have several. In rev-vdW-DF2 the change between 92 like pairs was off by 14 kJ/mol (81% of its mean size), with the right sign in 40 of the 53 changes of 10 kJ/mol or more.", "On 29, the kelvins at which a measured pressure is reached were off by 8%, 12%, 8% and 12%, in that order of methods, and the pressures by a mean 1.0, 1.6, 1.0 and 1.7 powers of ten. For the 16 metal-organics, hypothetical packings included, log10 of the calculated pressure over the measured one averaged +1.2, +1.9, +0.1 and +2.4, and 9 M(acac)3's entropies of sublimation were 12 to 20% too high, which r²SCAN+rVV10's high enthalpies offset.", "Hypothetical packings were off by 24% in 25 enthalpies and 15% in 6 temperatures, in rev-vdW-DF2. The worst temperature, ZrBr4's, was off by -44%.", "A second DFT program, our DFT code, repeated 44 early crystals' static energies on the same structures. It differed by a mean 1.5% in r²SCAN+rVV10, but was always lower in rev-vdW-DF2: by 4 to 7% for compounds with carbon, and by up to 18% for halides.", "In small crystals, 680 eV (six tested) or finer grids (five) moved the static energies by 0.6% at most. Another 3 Å on the least vacuum and the mesh's least repeat (eleven) moved them by up to 0.3%, or 2% in SbI3. A larger cell for the vibrations moved six crystals' entropies by up to 1.6%, and their lowest optical modes by up to 7%, but in 39 whose first cell had forces of over 0.04 eV/Å it moved the entropy by up to 6%, and in 17 of those a low mode by 10 to 58%. ", "For a random 30 early molecules of over 35 atoms, a longer search of the gas's shapes, from another seed, gained at most 0.6 kJ/mol (0.3% of the static energy). "], "spin": {"net_unpaired_electrons": "0", "about": "No other spin of the crystal's own molecule was calculated."}, "sublimation": [{"change": "Mn(C3HF4)(CO)5, crystal → Mn(C3HF4)(CO)5, gas", "static_energy_kJ_per_mol": {"rev-vdW-DF2": 82.3, "r²SCAN-D4": 85.9, "r²SCAN+rVV10": 98.8, "PBE0-D4": 80.5, "range": "18.3 kJ/mol, 21% of their mean size"}, "enthalpy_at_298_K_kJ_per_mol": {"rev-vdW-DF2": 77.2, "r²SCAN-D4": 80.8, "r²SCAN+rVV10": 93.7, "PBE0-D4": 75.4, "range": "18.3 kJ/mol, 22% of their mean size"}, "entropy_at_298_K_and_1_bar_J_per_mol_K": 237, "zero_point_change_kJ_per_mol": -3.7}], "vapour_pressure_over_the_crystal": {"°C": [-50, 0, 25, 50], "log10_Pa": {"r²SCAN-D4": [-1.6, 1.9, 3.2, 4.3], "r²SCAN+rVV10": [-4.6, -0.6, 0.9, 2.2], "PBE0-D4": [-0.3, 2.9, 4.2, 5.2]}, "K_at_which_it_is_133_Pa_(1_Torr)": {"rev-vdW-DF2": 265, "r²SCAN-D4": 277, "r²SCAN+rVV10": 321, "PBE0-D4": 259, "range": "62 K, 22% of their mean size"}}, "parts_of_the_first_static_energy_kJ_per_mol": {"parting_the_rigid_molecules_in_rev-vdW-DF2": 84.7, "their_relaxing_in_the_gas_in_rev-vdW-DF2": -2.4, "the_D4_term_of_r²SCAN-D4": 47.9, "the_D4_term_of_PBE0-D4": 81.8}, "in_rev-vdW-DF2": {"mean_bonds_Å": {"measured": {"Mn–C": 1.909}, "relaxed_crystal": {"Mn–C": 1.888}, "gas": {"Mn–C": 1.886}}, "crystal": {"density_g_per_cm3": 2.0, "short_contacts_between_molecules_Å": {"F···C": 3.05, "O···C": 3.11, "O···H": 2.58, "Mn···O": 4.02}, "lowest_optical_modes_at_Γ_cm-1": "29 30 32 35 37 38 45 47 49 52 53 54", "space_group": "P2_1/c", "hall_symbol": "-P 2ybc", "cell_Å_and_degrees": [11.276, 7.738, 13.127, 90.0, 116.725, 90.0], "fractional_sites": "Mn 0.2074 0.2658 0.4628; F 0.3657 0.7421 0.4983; F 0.3214 0.8994 0.6145; F 0.3890 0.0794 0.3247; F 0.1707 0.0473 0.2310; O 0.0878 0.1056 0.6032; O 0.4773 0.2655 0.6635; O 0.3275 0.4518 0.3306; O 0.9481 0.1996 0.2567; O 0.1211 0.6101 0.5060; C 0.1353 0.1636 0.5493; C 0.3727 0.2695 0.5877; C 0.2812 0.3743 0.3788; C 0.0490 0.2256 0.3344; C 0.1549 0.4760 0.4894; C 0.3166 0.8963 0.5107; C 0.2727 0.0230 0.4339; C 0.2829 0.9871 0.3270; H 0.2960 0.8509 0.3105"}, "gas": {"Mn(C3HF4)(CO)5": {"search": "The learned potential OrbMol-v2 relaxed 40 shaken starts, with any groups turned, and no other isomer tried. DFT relaxed the shape that it has in the crystal's start, and the potential's lowest. They ended within 0.3 kJ/mol.", "ligand_atoms_at_bonding_distance": "Mn has 6 C", "dipole_D": 1.18, "symmetry_within_0.3_Å": {"symmetry_number": 1, "is_chiral": true}, "lowest_modes_cm-1": "13 55 67 69 75 82 91 97 104 116 124 131", "structure_Å": "Mn -0.536 0.625 -0.148; F 2.277 -2.024 1.883; F 1.105 -0.359 2.646; F 1.681 -1.198 -1.881; F 0.206 -2.655 -1.080; O -1.486 -0.697 -2.673; O -2.243 -1.180 1.527; O 0.121 2.390 2.182; O 1.768 1.896 -1.586; O -2.587 2.679 -0.812; C -1.072 -0.257 -1.693; C -1.615 -0.464 0.875; C -0.099 1.659 1.317; C 0.869 1.407 -1.057; C -1.786 1.881 -0.557; C 1.387 -1.069 1.541; C 0.867 -0.871 0.332; C 1.288 -1.847 -0.708; H 2.108 -2.520 -0.423"}}}, "doubts": ["Some of these results are doubtful; see the notes after them."], "notes_on_the_results": {"doubts": ["Free Mn(C3HF4)(CO)5 has 1 mode under 15 cm⁻¹ in size. Unless it's only a group's turning, such a mode swings too far in the harmonic model, and each may overstate the pressure two to four times."]}, "run_times": ["r²SCAN single point on a molecule, to choose its spin, in VASP (19 atoms): 55 s on 16 vCPUs (AMD EPYC).", "rev-vdW-DF2 relaxation of a crystal and its cell in VASP (76 atoms): 2,210 s on 16 vCPUs (AMD EPYC).", "rev-vdW-DF2 force constants of a crystal by finite differences in VASP, 3 runs (152 atoms): 9,286 to 12,029 s each on 16 vCPUs (Intel Xeon).", "phonons and free energies from the force constants, in Phonopy (76 atoms): 2 s on 4 vCPUs (Intel Xeon).", "single points on a crystal, up to r²SCAN+rVV10, in VASP (76 atoms): 432 s on 16 vCPUs (AMD EPYC).", "single points on a crystal, up to PBE0, in VASP (76 atoms): 4,375 s on 32 vCPUs (AMD EPYC).", "rev-vdW-DF2 single point on a molecule in its crystal's shape, in VASP (19 atoms): 301 s on 16 vCPUs (AMD EPYC).", "a search of a molecule's shapes, with the learned potential OrbMol-v2 (19 atoms): 60 s on 8 vCPUs (AMD EPYC).", "rev-vdW-DF2 relaxation of a molecule in VASP, 2 runs (19 atoms): 1,305 to 1,472 s each on 16 vCPUs (AMD EPYC).", "rev-vdW-DF2 force constants of a molecule by finite differences in VASP, 2 runs (19 atoms): 1,437 to 1,813 s each on 16 vCPUs (AMD EPYC, Intel Xeon).", "single points on a molecule, up to r²SCAN+rVV10, in VASP (19 atoms): 437 s on 16 vCPUs (Intel Xeon).", "single points on a molecule, up to PBE0, in VASP (19 atoms): 477 s on 16 vCPUs (AMD EPYC)."]}